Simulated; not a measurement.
{"formula": "LaPdBi", "space_group": "F-43m", "property": "point defect", "of": {"defect": "N on Bi's site"}, "method": {"name": "HSE06 supercell at one k-point, with the atoms held where r²SCAN+rVV10 left them after a search in PBEsol, and corrected for its size", "program": "VASP 6.6.1, with our DFT code for the band gap and the permittivities, and pydefect 0.10.1 for the correction"}, "notes": ["Charges from +2 to −2 were calculated, in a supercell of 48 atoms whose images lie 11.9 Å apart. There, at one mean-value k-point, away from Γ, VASP relaxed 17 defect structures with PBEsol, and then, with r²SCAN+rVV10, the best at each charge that the defect held. A relaxation stops, often at its first step in the second functional, once it is predicted to gain under 4 meV more in the first or 8 meV in the second, and that gain is counted. One that runs out of steps may have up to 50 meV left. The size correction (after Kumagai and Oba) uses a static permittivity of 21.", "An electron that might trap itself beside it wasn't sought. Only the nearest neighbours are listed, so longer bonds may be left out.", "The remaining notes are on the crystal's structure and ground state.", "The ground state's two gaps alone don't show whether spin–orbit coupling has inverted the bands.", "Without spin–orbit coupling, the gap in r²SCAN+rVV10 of a compound of Pb, Bi or Po can be far wider than the real one, as it is in PbTe and Bi₂Te₃.", "With spin–orbit coupling a gap in r²SCAN+rVV10 is usually too narrow, unless the bands are inverted, so it needn't be nearer the real one than the gap without."], "caution": "Some of these results are doubtful; see the notes after them.", "values": {"host_band_gap_eV": 0.48, "stable_charges": [0], "transition_levels": []}, "structure": {"cell": {"a": 6.888}, "sites": [["La", "4a", 0, 0, 0], ["Pd", "4c", 0.25, 0.25, 0.25], ["Bi", "4b", 0.5, 0.5, 0.5]], "relaxed_in": "r²SCAN+rVV10", "starting_structure": "a calculated one from the Materials Project"}, "ground_state": {"method": "r²SCAN+rVV10", "program": "our DFT code", "energy_above_hull_meV_per_atom": 0, "magnetic_order": "none"}, "notes_on_the_results": {"notes": ["VASP then ran HSE06 on one of the defect's structures and on the perfect cell, with the atoms held. Those are the states that were stable in r²SCAN or might become so, and the hybrid hasn't tested any other charge. The valence-band top is the perfect cell's highest level, moved by r²SCAN's step from its k-point to the true top, and the gap of 0.5 eV is HSE06's by our DFT code. These values leave out spin–orbit coupling, which narrows the ground state's gap by 0.19 eV.", "The defect is neutral at every Fermi level, with no level found in the gap. No positive state was found to be stable in the gap. No negative state was found to be stable in the gap.", "Counting from the valence-band top, the study from r²SCAN+rVV10's energies, in the same gap, has no level in the gap.", "At a charge of 0, it has 3 La at 2.33 to 2.36 Å, where Bi had 4 Pd at 2.98 Å and 6 La at 3.44 Å (of which 3 La are now 4.39 Å away and 4 Pd are now 3.24 to 4.59 Å away), and lies 1.4 Å off the site.", "Much of the conduction-band bottom lies on La, whose 4f levels r²SCAN+rVV10 misplaces, so the defect's levels are less sure than usual."], "on_the_method": {"known_error": "This sort of defect wasn't checked systematically, but donors' levels deeper than 0.1 eV were 0.3 eV from measured ones on average, and anion vacancies' 0.5 eV."}}, "run_times": {"this_property": ["Our DFT code, r²SCAN single point, 2 runs (3 atoms): 5 s (5×5×5 k-mesh) and 5 s (8×8×8 k-mesh) on 4 vCPUs (AMD EPYC).", "Our DFT code, r²SCAN single point with band energies, 2 runs (3 atoms, 7×7×7 k-mesh): 4 s (bands at 8 k-points) and 7 s (bands at 69 k-points) on 4 vCPUs (AMD EPYC).", "Our DFT code, HSE06 single point with band energies (3 atoms, 6×6×6 k-mesh, bands at 1 k-point): 10 s on 16 vCPUs (AMD EPYC).", "Our DFT code, r²SCAN single point with band energies (3 atoms, 6×6×6 k-mesh, bands at 4 k-points): 3 s on 4 vCPUs (Intel Xeon).", "Our DFT code, r²SCAN DFPT Γ-point phonons, permittivity and Born charges with their ground state (3 atoms, 8×8×8 k-mesh, 12×12×12 k-mesh for the density and further k-points of its own for the field's response): 52 s on 4 vCPUs (Intel Xeon).", "pydefect, finite-size charge corrections, 15 runs: 2 to 3 s each on 4 vCPUs (AMD EPYC), summing to 38 s.", "Its runs, timed or not, include those on the perfect crystal, and the semilocal search for the defect's structures."]}}